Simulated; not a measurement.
{"formula": "TiTa2Pt", "space_group": "Ama2", "property": "optical response and colour of a metal", "method": {"name": "r²SCAN", "program": "dft", "known_error": "In our tests on 21 metals, its reflectance near 633 nm missed the measured one by 4 percentage points in the median, but by 19 to 28 in copper, TiN and AuAl₂, and in an earlier test by 38 in VN."}, "notes": ["The spectrum is that of independent particles, without local fields or spin–orbit coupling. The free electrons' damping isn't calculated, but taken as 0.1 eV. The transitions between bands are smeared by 0.1 eV, and their lifetimes, which would smooth peaks and dips, are left out.", "A reflectance is a flat surface's at normal incidence, and the colour is that of its mirror reflection in daylight. They and ε are means over polarisations. The film is free-standing and has that mean ε, and the sunlight is AM1.5G. The sphere is far smaller than the wavelength, and a value for a range is a mean over photon energy.", "The lowest plasmon is taken as the first energy at which ε₁ rises through zero with an ε₂ under 2, or under 5 if that zero is sharp. The strongest peak of energy loss can lie far higher. Over 8 eV ε₁ often grazes zero, so the plasmon can be many eV wide, and another zero could have counted. Its energy hasn't been tested against measurement."], "values": {"unscreened_plasma_energy_of_free_electrons_eV": 3.45, "least_unscreened_plasma_energy_over_polarisations_eV": 3.26, "polarisation_of_plasmon_and_onset": "none, as they are those of the mean ε", "lowest_plasmon_eV": 16.63, "interband_onset_eV": null, "reflectance_percent": {"450 nm": 64, "550 nm": 67, "633 nm": 66, "650 nm": 66}, "permittivity_at_633_nm": {"ε1": -5.3, "ε2": 38}, "interband_ε2": {"0.5 eV": 84, "0.75 eV": 58, "1 eV": 45, "1.25 eV": 48, "1.5 eV": 48, "2 eV": 37, "3 eV": 15, "5 eV": 11}, "plasmonic_quality_−ε1/ε2_at_633_nm": 0.14, "colour_CIELAB": {"L*": 85, "a*": -2, "b*": 2, "C*": 3}, "sunlight_absorbed_by_an_opaque_piece_percent": 35, "daylight_through_a_10_nm_film_percent": 12, "width_of_hyperbolic_range_eV": 0.0, "absorption_of_a_small_sphere_in_water_um2_per_um3": {"400 to 700 nm": 11, "700 to 1350 nm": 2.8}, "mean_interband_ε2_from_800_to_2500_nm": 54}, "structure": {"cell": {"a": 5.149, "b": 7.212, "c": 7.199}, "sites": [["Ti", "4b", 0.25, 0.1242, 0], ["Ta", "4a", 0, 0, 0.3729], ["Ta", "4b", 0.25, 0.3742, 0.2494], ["Pt", "4b", 0.25, 0.252, 0.6249]], "relaxed_in": "r²SCAN", "starting_structure": "a calculated one from the Open Quantum Materials Database"}, "ground_state": {"method": "r²SCAN", "program": "dft", "energy_above_hull_meV_per_atom": 0, "magnetic_order": "none"}, "notes_on_the_results": {"notes": ["The free electrons' plasma energy is 3.45 eV (3.3 along a, 3.5 along b and 3.6 along c). The mean ε₁ first rises through zero at 0.34 eV, but with an ε₂ of 102 that is too damped to count as a plasmon. The lowest zero that is sharp, or has little loss, is the plasmon at 16.63 eV.", "Up to 8 eV, the mean ε₂ of the transitions between bands has local peaks of 84 at 0.5 eV and 12 at 5.2 eV. It is already over 1 at 0.3 eV, the lowest energy that is looked at, so no onset is given. A clear window, in which it stays under 1 just above the plasmon, is looked for only where the plasmon lies under 5 eV.", "Between 0.5 and 5 eV, a small sphere of it in water absorbs with its most prominent peak at 3.75 eV, where its cross-section for each volume is 45 μm² per μm³ and ε is −1.4 + 8.0i for the polarisation that absorbs most. The sphere's plasmon needs ε₁ near −3.5 and a small ε₂.", "From 4.64 eV to 4.81 eV, ε₁ is negative for one polarisation and positive for another, and that is the widest of several such stretches. But to count as hyperbolic it has to be larger in size than ε₂ in both, and no such range is 0.05 eV wide. Within that stretch it comes nearest at 4.76 eV, where ε is −0.18 + 11i along a, 1.5 + 11i along b and 1.7 + 12i along c."]}, "run_times": {"this_property": ["r²SCAN single point with independent-particle optics (8 atoms, 420 k-points, 210-point k-mesh for the optics, 138 bands, k·p interpolation between the k-points): 1.8 min on 4 vCPUs (AMD EPYC)."]}}